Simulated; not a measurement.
{"formula": "C8H4Cl2N2", "space_group": "C2/c", "property": "refractive index and optical absorption", "method": {"name": "r²SCAN+rVV10 by independent particles, moved to HSE06's gap, without excitons, local fields, phonons or spin–orbit coupling", "program": "dft", "known_error": "In our tests on three crystals of molecules or rare-gas atoms the refractive index was 6 to 9% too high, partly because their relaxed cells are denser than the measured ones."}, "notes": ["Local fields, which are strong in a molecule or a molecular ion, would lower the index most along its bonds, and can halve the birefringence.", "The onsets rest on HSE06's gap, which is too narrow in such crystals, and leave out excitons, which lower a real edge and so take back much of that error, or reverse it. In our two tests, that gap lay 0.3 and 0.4 eV above the measured edge of absorption.", "Coordinates of k are in the reciprocal axes of the conventional cell.", "The remaining notes are on the crystal's structure and ground state.", "In a crystal of molecules, the gap in r²SCAN+rVV10 was typically 35 to 45% narrower than by G₀W₀ in our tests."], "values": {"refractive_index_at_long_wavelengths": 1.94, "electronic_permittivity": 3.77, "refractive_index_at_589_nm": 2.04, "refractive_index_at_589_nm_by_polarisation": {"at 28° from a": 1.56, "at 33° from c": 2.0, "along b": 2.46}, "birefringence_at_long_wavelengths": 0.754, "birefringence_at_589_nm": 0.901, "abbe_number": 12, "onset_of_direct_absorption_at_1_per_μm_eV": 3.52, "onset_above_band_gap_eV": 0.12, "onset_of_direct_absorption_at_10_per_μm_eV": 3.72, "direct_absorption_at_589_nm_per_μm": 0, "efficiency_of_an_ideal_solar_cell_0.5_μm_thick_by_direct_absorption_percent": 1.1}, "structure": {"cell": {"a": 3.77, "b": 18.777, "c": 10.671, "beta": 94.8}, "sites": [["C", "8f", 0.1029, 0.0111, 0.3092], ["C", "8f", 0.1023, 0.1102, 0.8093], ["C", "8f", 0.1033, 0.1386, 0.3082], ["C", "8f", 0.2053, 0.076, 0.3673], ["H", "8f", 0.1319, 0.4254, 0.544], ["H", "8f", 0.1853, 0.189, 0.3511], ["N", "8f", 0.2015, 0.0516, 0.8654], ["Cl", "8f", 0.2281, 0.1898, 0.8828]], "relaxed_in": "r²SCAN+rVV10", "starting_structure": "a measured one from the Crystallography Open Database"}, "ground_state": {"method": "r²SCAN+rVV10", "program": "dft", "energy_above_hull_meV_per_atom": 291, "magnetic_order": "none"}, "notes_on_the_results": {"notes": ["Every transition is moved up by 0.74 eV, which makes the least direct gap 3.52 eV, as in HSE06. The band gap in HSE06 is 3.40 eV, and without phonons nothing is absorbed between the two.", "The transition across r²SCAN+rVV10's least direct gap, at the zone-boundary point k = (0.5, 0.5, 0), is weak: its Kane energy 2|p|²/m is 0.47 eV, as a mean over polarisations. The first transition at that point whose mean Kane energy is 1 eV or more lies 0.77 eV higher.", "Some polarisation reaches 1 per μm at 3.52 eV, and at 3.81 eV all of them do, a spread of 0.29 eV. The first polarisation lies nearly perpendicular to the ab plane and the last at 22° from a, 76° apart.", "Up to 11 eV, the mean ε₂, smoothed by 0.1 eV, has 5 peaks, of which the lowest in energy and the most prominent are 4.9 at 4.3 eV, 7.8 at 5.2 eV, 3.4 at 6.0 eV and 2.0 at 7.5 eV."]}, "run_times": {"this_property": ["HSE06 single point with band energies (32 atoms, 24 k-points, bands at 5 k-points): 22 s on 16 vCPUs (AMD EPYC).", "r²SCAN+rVV10 single point with independent-particle optics (32 atoms, 81 k-points, 146 bands, k·p interpolation between the k-points): 28 s on 16 vCPUs (AMD EPYC).", "r²SCAN+rVV10 single point with independent-particle optics (32 atoms, 81 k-points, 1 k-point for the optics, 48 empty bands): 18 s on 16 vCPUs (AMD EPYC).", "Together these used 18 vCPU-minutes."]}}